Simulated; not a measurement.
{"material": "amorphous ScSmO₃ on GaN", "family": "amorphous insulators on GaN and silicon carbide", "design": {"channel": "GaN", "host": "Sc", "guest": "Sm", "share": 0.5, "nitrogen": 0}, "what": "one cell of amorphous ScSmO₃", "formula": "Sc20Sm20O60", "method": "Quenched from the melt with the learned potential PET-MAD, which also gave the vibrations, and relaxed with its cell in r²SCAN (our DFT code). The gap with vibrations is from one snapshot, so its difference from the gap at rest is noisy. A gap is at Γ. It passes over one filled level for every 20 anions, and up to as many empty ones that are spread over fewer than ten atoms. The optical permittivity is from r²SCAN in VASP.", "check_against_measurements": {"summary": "Barriers for holes were compared with 18 photoemission values from three groups, mostly of simple oxides on GaN. A change of insulator within one group's values was 0.63 eV off, against 1.03 eV for predicting no change, but among the metal oxides alone it was hardly better than predicting no change. Barriers for electrons failed the same check (1.6 eV off, no better than no change), and oxynitrides, the interface's own dipole and the other properties are unchecked.", "properties": {"barrier for holes": {"bar": "missed, with an error in a change of 0.63 eV, where 0.5 was allowed and predicting no change gives 1.03", "least_change_taken_as_resolved": "0.65 eV"}}, "failed": {"barrier for electrons": "an error in a change of 1.63 eV, against a bar of 0.50 and 1.60 for predicting no change"}}, "known_limit": "Against 12 measured cases on GaN and SiC, ten of this method's conduction edges were within about 0.8 eV, as often high as low. MgO's was about 3 eV too low, and that of an oxide of Al and Ti 1.5 eV too high. So a change in the barrier for electrons between insulators was no better than predicting none. Where our DFT code holds a lanthanide's 4f shell in the core, it uses pslibrary's PAW files with an added f projector. That projector was set by agreement with VASP, so a repeat in VASP isn't wholly independent.", "caveats": ["The learned potential treated Sm as Y. DFT has Sm with its 4f shell in the core, so the edges leave out any 4f levels.", "By our own rule, a cell is partly crystallised if its cations' strongest Bragg peak is over half a perfect crystal's. Glassy ones have 0.15 to 0.4 of it, and some lie between.", "The hybrid's gaps of these glasses can miss those of real films by about 2 eV either way. Silica's is 9.9 eV against a measured 8.9 (Afanas'ev and Stesmans, 2000), and MgO's barriers on GaN are 2.3 eV for holes and 0.1 for electrons, against a measured 1.2 and 2.8 (Supardan and colleagues, 2019)."], "quench_ps": 14.1, "partly_crystallised": false, "density_g_cm3": 5.737, "optical_permittivity_zz": 4.101, "gap_ev": {"r2scan": 4.27, "hse06": 5.308, "dielectric_dependent_pbe0": 5.994, "dielectric_dependent_pbe0_with_vibrations": 5.749}, "cations": {"Sc": {"anions_around": 5.5, "median_bond_angstrom": 2.093}, "Sm": {"anions_around": 6.6, "median_bond_angstrom": 2.364}}, "largest_force_left_ev_angstrom": 0.043, "structure_from_learned_potential": {"lattice_angstrom": [[11.183, 0.0, 0.0], [0.0, 11.183, 0.0], [0.0, 0.0, 11.183]], "sites_fractional": [["Sc", 0.1005, 0.2971, 0.4352], ["O", 0.063, 0.6514, 0.1098], ["O", 0.1545, 0.881, 0.9661], ["Sm", 0.2313, 0.7424, 0.6099], ["Sc", 0.368, 0.0419, 0.1511], ["Sm", 0.6196, 0.28, 0.1045], ["Sm", 0.3642, 0.269, 0.373], ["Sc", 0.9208, 0.7494, 0.1508], ["O", 0.24, 0.125, 0.0612], ["O", 0.5953, 0.4828, 0.1189], ["O", 0.4109, 0.942, 0.9919], ["Sc", 0.6819, 0.6004, 0.6312], ["O", 0.3433, 0.9973, 0.5828], ["Sm", 0.866, 0.2591, 0.8829], ["O", 0.4218, 0.4997, 0.4171], ["Sm", 0.6881, 0.5449, 0.9427], ["Sc", 0.2671, 0.9912, 0.4132], ["O", 0.5423, 0.7344, 0.2085], ["Sc", 0.6857, 0.824, 0.8125], ["Sm", 0.2248, 0.7648, 0.1114], ["O", 0.0188, 0.4397, 0.3325], ["O", 0.4704, 0.4954, 0.9122], ["Sm", 0.3899, 0.509, 0.0866], ["O", 0.5892, 0.9653, 0.7524], ["Sm", 0.9015, 0.5389, 0.4482], ["Sc", 0.4516, 0.6734, 0.3593], ["O", 0.5568, 0.0749, 0.14], ["O", 0.3603, 0.8097, 0.7501], ["Sm", 0.6349, 0.1176, 0.6264], ["Sc", 0.5125, 0.3516, 0.8163], ["Sc", 0.4787, 0.8831, 0.6141], ["O", 0.66, 0.9069, 0.9871], ["Sm", 0.9242, 0.0379, 0.3291], ["O", 0.2199, 0.3452, 0.2869], ["Sc", 0.9944, 0.8065, 0.4838], ["Sc", 0.5211, 0.8008, 0.042], ["O", 0.9436, 0.2078, 0.4243], ["Sc", 0.3335, 0.1682, 0.6521], ["O", 0.2215, 0.1659, 0.4824], ["O", 0.7291, 0.9625, 0.2963], ["Sc", 0.8459, 0.2819, 0.5533], ["O", 0.8227, 0.1692, 0.692], ["O", 0.2846, 0.5814, 0.697], ["O", 0.7549, 0.4451, 0.5607], ["O", 0.9759, 0.0955, 0.883], ["Sm", 0.1267, 0.4448, 0.7062], ["Sm", 0.0604, 0.0401, 0.0461], ["O", 0.3772, 0.7803, 0.4814], ["O", 0.0902, 0.9323, 0.4008], ["O", 0.6297, 0.6359, 0.4246], ["O", 0.4599, 0.2601, 0.9774], ["O", 0.4587, 0.2891, 0.5466], ["Sm", 0.5503, 0.0729, 0.9184], ["O", 0.316, 0.6292, 0.236], ["O", 0.7583, 0.1802, 0.2183], ["Sm", 0.2485, 0.2651, 0.9268], ["Sc", 0.3798, 0.4519, 0.5943], ["O", 0.7897, 0.6642, 0.0729], ["O", 0.692, 0.2162, 0.4685], ["O", 0.0085, 0.1545, 0.194], ["O", 0.7699, 0.6345, 0.7868], ["O", 0.5387, 0.2841, 0.2838], ["O", 0.9153, 0.9295, 0.1367], ["O", 0.0641, 0.342, 0.861], ["O", 0.1002, 0.6546, 0.4772], ["O", 0.3645, 0.69, 0.9977], ["Sm", 0.718, 0.8335, 0.4537], ["O", 0.3113, 0.339, 0.7433], ["Sc", 0.6084, 0.1025, 0.3288], ["Sc", 0.418, 0.6385, 0.8215], ["O", 0.4044, 0.083, 0.3284], ["Sc", 0.7421, 0.0159, 0.1122], ["O", 0.2533, 0.0979, 0.7995], ["Sc", 0.9311, 0.7073, 0.7435], ["O", 0.7735, 0.4458, 0.3143], ["O", 0.2193, 0.4433, 0.0194], ["O", 0.2734, 0.9131, 0.2279], ["Sm", 0.9075, 0.3179, 0.2191], ["O", 0.5737, 0.7078, 0.8962], ["O", 0.7266, 0.1482, 0.9796], ["Sm", 0.697, 0.6083, 0.2331], ["O", 0.5282, 0.5152, 0.6858], ["O", 0.861, 0.6903, 0.5724], ["O", 0.5022, 0.1796, 0.7516], ["O", 0.685, 0.3642, 0.8693], ["Sm", 0.6129, 0.3989, 0.4276], ["O", 0.6245, 0.7709, 0.6332], ["O", 0.8589, 0.8632, 0.7987], ["Sc", 0.0506, 0.4947, 0.9823], ["O", 0.5866, 0.981, 0.494], ["O", 0.061, 0.8333, 0.6583], ["Sc", 0.2826, 0.9347, 0.8628], ["O", 0.8974, 0.398, 0.036], ["O", 0.8693, 0.72, 0.3256], ["O", 0.0385, 0.5862, 0.8212], ["Sm", 0.9503, 0.0024, 0.713], ["O", 0.8702, 0.9418, 0.5172], ["O", 0.2182, 0.4149, 0.5199], ["Sm", 0.1955, 0.5267, 0.3486], ["O", 0.9903, 0.3884, 0.5759]]}, "structure_after_r2scan": {"lattice_angstrom": [[11.129, 0.087, -0.559], [0.087, 11.452, -0.38], [-0.559, -0.38, 11.093]], "sites_fractional": [["Sc", 0.1037, 0.2761, 0.4549], ["O", 0.0431, 0.6491, 0.1015], ["O", 0.1308, 0.9006, 0.9698], ["Sm", 0.2414, 0.7627, 0.5736], ["Sc", 0.3741, 0.0089, 0.155], ["Sm", 0.6092, 0.2768, 0.1205], ["Sm", 0.3344, 0.2498, 0.3134], ["Sc", 0.904, 0.7566, 0.1399], ["O", 0.2621, 0.1377, 0.1248], ["O", 0.5835, 0.4751, 0.0898], ["O", 0.3918, 0.9231, 0.9885], ["Sc", 0.6981, 0.6195, 0.6203], ["O", 0.3185, 0.9704, 0.5947], ["Sm", 0.8398, 0.2486, 0.9053], ["O", 0.4321, 0.5145, 0.4071], ["Sm", 0.6769, 0.526, 0.9034], ["Sc", 0.2756, 0.9762, 0.4127], ["O", 0.5484, 0.7383, 0.2051], ["Sc", 0.7033, 0.8309, 0.8216], ["Sm", 0.2116, 0.7541, 0.0834], ["O", 0.0392, 0.4113, 0.3304], ["O", 0.4436, 0.4845, 0.864], ["Sm", 0.3756, 0.4985, 0.0564], ["O", 0.6088, 0.9754, 0.7617], ["Sm", 0.9216, 0.5262, 0.4513], ["Sc", 0.4619, 0.6757, 0.3457], ["O", 0.5492, 0.0726, 0.1474], ["O", 0.3713, 0.8106, 0.7452], ["Sm", 0.634, 0.1536, 0.6475], ["Sc", 0.4636, 0.3176, 0.8107], ["Sc", 0.4914, 0.9009, 0.6241], ["O", 0.6536, 0.9016, 0.9943], ["Sm", 0.8803, 0.0911, 0.3887], ["O", 0.274, 0.3827, 0.1782], ["Sc", 0.9872, 0.79, 0.4494], ["Sc", 0.5215, 0.7873, 0.0295], ["O", 0.9968, 0.1772, 0.5558], ["Sc", 0.2838, 0.1373, 0.6602], ["O", 0.239, 0.1503, 0.4733], ["O", 0.7157, 0.9729, 0.3066], ["Sc", 0.903, 0.3153, 0.6429], ["O", 0.8358, 0.1644, 0.72], ["O", 0.2918, 0.5796, 0.6563], ["O", 0.7893, 0.4498, 0.5789], ["O", 0.0175, 0.2007, 0.0249], ["Sm", 0.1566, 0.4671, 0.7406], ["Sm", 0.0762, 0.0366, 0.1251], ["O", 0.4013, 0.7988, 0.4584], ["O", 0.1269, 0.885, 0.4331], ["O", 0.6494, 0.6332, 0.4204], ["O", 0.4357, 0.2591, 0.9763], ["O", 0.5075, 0.3157, 0.5805], ["Sm", 0.5231, 0.057, 0.9204], ["O", 0.3195, 0.6355, 0.2171], ["O", 0.7837, 0.1803, 0.2193], ["Sm", 0.2096, 0.2491, 0.9623], ["Sc", 0.4022, 0.4608, 0.5672], ["O", 0.7716, 0.668, 0.0587], ["O", 0.7179, 0.1994, 0.4706], ["O", 0.037, 0.1699, 0.2981], ["O", 0.7892, 0.6539, 0.7881], ["O", 0.5315, 0.2678, 0.2981], ["O", 0.906, 0.9354, 0.151], ["O", 0.9719, 0.3724, 0.8079], ["O", 0.0968, 0.6441, 0.4532], ["O", 0.3596, 0.6834, 0.9719], ["Sm", 0.711, 0.8379, 0.4526], ["O", 0.2718, 0.3022, 0.753], ["Sc", 0.5897, 0.0938, 0.348], ["Sc", 0.4247, 0.6443, 0.7925], ["O", 0.4105, 0.0588, 0.3327], ["Sc", 0.7344, 0.0159, 0.1267], ["O", 0.1852, 0.0747, 0.7953], ["Sc", 0.948, 0.7352, 0.7453], ["O", 0.7798, 0.4283, 0.3025], ["O", 0.1767, 0.4466, 0.9553], ["O", 0.2376, 0.9168, 0.2159], ["Sm", 0.9249, 0.3142, 0.1914], ["O", 0.5789, 0.7045, 0.8831], ["O", 0.704, 0.1409, 0.9917], ["Sm", 0.7019, 0.595, 0.2189], ["O", 0.5463, 0.5553, 0.6675], ["O", 0.8794, 0.6997, 0.5667], ["O", 0.453, 0.1441, 0.7398], ["O", 0.6509, 0.3262, 0.831], ["Sm", 0.6336, 0.3882, 0.4409], ["O", 0.637, 0.7865, 0.6317], ["O", 0.8703, 0.8882, 0.7937], ["Sc", 0.0071, 0.5145, 0.9596], ["O", 0.5856, 0.9965, 0.5095], ["O", 0.0996, 0.8381, 0.6999], ["Sc", 0.235, 0.909, 0.8379], ["O", 0.8579, 0.4263, 0.0209], ["O", 0.8681, 0.7227, 0.3098], ["O", 0.0505, 0.6175, 0.8332], ["Sm", 0.9794, 0.0154, 0.6922], ["O", 0.8881, 0.9347, 0.5122], ["O", 0.2563, 0.3795, 0.4584], ["Sm", 0.2087, 0.518, 0.3218], ["O", 0.0336, 0.4055, 0.5739]]}, "run_times": ["r²SCAN and HSE06 on the channel's crystal in our DFT code (4 atoms): 11 s on 16 vCPUs (Intel Xeon).", "melt, quench and vibrations of the glass with PET-MAD, 6 runs (100 atoms): 1,790 to 2,285 s each on 4 vCPUs (AMD EPYC).", "r²SCAN relaxation of the glass in our DFT code, 6 runs (100 atoms): 127 to 867 s each on 16 vCPUs (AMD EPYC, Intel Xeon).", "levels of the glass in our DFT code, once with HSE06 and twice with dielectric-dependent PBE0, 6 runs (100 atoms): 235 to 692 s each on 16 vCPUs (AMD EPYC, Intel Xeon).", "melt and quench of the insulator on the channel with PET-MAD, 10 runs (282 atoms): 685 to 1,820 s each on 16 vCPUs (AMD EPYC, Intel Xeon).", "r²SCAN relaxation of the stack in our DFT code, 10 runs (372 atoms): 380 to 919 s each on 16 vCPUs (AMD EPYC, Intel Xeon)."]}